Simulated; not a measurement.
{"formula": "RuV3S6", "space_group": "P-1", "property": "Mössbauer parameters", "of": {"nucleus": "99Ru"}, "method": {"name": "r²SCAN", "program": "dft", "known_error": "In our tests its isomer shifts missed 11 measured ones by 0.06 mm/s on average, of a range of 1.9."}, "notes": ["The parameters are for atoms at rest. Velocities are for the γ ray of 89.4 keV. The coupling is eQVzz, for the excited level's tabulated quadrupole moment Q of +231 mb (Stone, IAEA, INDC(NDS)-0833, 2021).", "The hyperfine field rests on the calculated magnetic order, leaves out its orbital and dipolar parts, which can be as large, and isn't given as a value. In our tests on two oxides, with parallel spins, it was 0.9 and 2.9 times the measured one.", "The isomer shift is against Ru metal, from the density at the nucleus by a straight line that is fitted to the measured shifts of 11 sites. Four of those are complex ions, which we calculated in salts of our own choice. We haven't compared this nucleus's calculated couplings with measured ones.", "The gradients are those of the magnetic state, whose order, uneven filling of the orbitals or slight distortion can give a site a gradient or an asymmetry that the structure's symmetry forbids.", "The remaining notes are on the crystal's structure and ground state.", "Without a U, r²SCAN can turn an insulating sulfide or selenide with moments into a metal, as r²SCAN did GaV₄S₈ in our tests, though most such metals had no gap in HSE06 either.", "r²SCAN can give a metal moments that are too large, or that the real one lacks, and can choose the wrong order."], "caution": "The crystal's structure or ground state is in some doubt; see the notes after the results.", "values": {"sites": {"Ru": {"isomer_shift_mm_per_s": -0.55, "quadrupole_coupling_mm_per_s": 0.4, "Vzz_1e21_V_per_m2": 5.1, "asymmetry": 0.2, "Vzz_axis": "at 61° to its shortest bond (to S)", "contact_hyperfine_field_T": null}}}, "structure": {"cell": {"a": 5.803, "b": 5.879, "c": 6.467, "alpha": 90.56, "beta": 116.33, "gamma": 119.56}, "sites": [["Ru", "1a", 0, 0, 0], ["V", "1g", 0, 0.5, 0.5], ["V", "2i", 0.3536, 0.1795, 0.5125], ["S", "2i", 0.16, 0.9113, 0.7461], ["S", "2i", 0.1596, 0.7493, 0.2458], ["S", "2i", 0.5009, 0.5884, 0.7566]], "relaxed_in": "r²SCAN", "starting_structure": "a calculated one from the Alexandria database"}, "ground_state": {"method": "r²SCAN", "program": "dft", "energy_above_hull_meV_per_atom": 87, "magnetic_order": "ferrimagnetic", "kind_of_order_is_decided_in_this_method": false}, "notes_on_the_results": {"notes": ["At Ru the calculation gives a contact hyperfine field of +3.9 T, counted as positive along the crystal's net spin moment.", "By Löwdin's projections, Ru's d orbitals hold 7.22 electrons, and dxy + dx²−y² − (dxz + dyz)/2 − dz² is +0.19, with z along the axis of Vzz. These counts move charge from anions to cations, so they compare only between sites with like neighbours, and to about 0.03 electron. A positive imbalance makes Vzz more positive, but uneven p orbitals, which aren't counted, often outweigh it.", "The remaining notes are on the crystal's structure and ground state.", "The magnetic order is undecided, since most of the net moment is that of V spins, alone or in chains or layers, on which the other spins' couplings largely cancel, and no order was obtained that differs only in that these alternate.", "In its magnetic order, a distortion shifts atoms by up to 0.08 Å, which is averaged out in the structure that is given."]}, "run_times": {"this_property": ["r²SCAN single point with electric field gradients, 2 runs (10 atoms, spin-polarised): 4.5 min (1,210 k-points) and 11 min (2,548 k-points) on 16 vCPUs (Intel Xeon).", "r²SCAN single point (10 atoms, 640 k-points, spin-polarised): 3.2 min on 16 vCPUs (Intel Xeon).", "Together these used 5.0 vCPU-hours."]}}